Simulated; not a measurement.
{"formula": "Y3MgIr2", "space_group": "P4/mmm", "property": "relaxed structure and formation energy", "method": {"name": "r²SCAN", "program": "our DFT code", "known_error": "On alloys and other crystals with few anions or none in our tests, it missed measured formation enthalpies by 0.05 eV per atom and volumes by 1.5% on average. Its competing phases and elements may have used any of our builds. Put on one zero, their energies agreed within 0.13 meV per atom in nine of ten, but about one magnetic run in fifty ended in another state."}, "notes": ["A learned potential took the relaxation's first steps, and DFT finished it. No distortion of lower symmetry was looked for, except any that an order of spins or orbitals brings, so the crystal may be unstable against one.", "The values with spin–orbit coupling rest on a further run, with no atom moved. All the others leave it out. In our tests on six compounds, our DFT code and VASP differed by 0.01 eV per atom on average in the coupling's effect on the formation energy.", "The hull is built from a list of measured and predicted phases of these elements, in the same method. Most of those were relaxed by a learned potential and then loosely by DFT, which in a few left the potential's cell as it was.", "In our tests the cohesive energies of 22 transition metals missed by 0.4 eV per atom on average, and a compound carries its elements' errors in proportion.", "The states at the Fermi level are averaged over about 0.1 eV.", "A label such as Y1 counts that element's sites, in the structure's order.", "The formation energy is relative to hcp Y (ferromagnetic in r²SCAN, unlike the real metal; the moments lower that metal by about 40 meV per Y atom), hcp Mg and fcc Ir.", "Our list of phases has no other structure of this formula, so none was compared."], "structure": {"cell": {"a": 3.478, "c": 11.177}, "sites": [["Y", "1a", 0, 0, 0], ["Y", "2g", 0, 0, 0.2962], ["Mg", "1d", 0.5, 0.5, 0.5], ["Ir", "2h", 0.5, 0.5, 0.1554]], "relaxed_in": "r²SCAN", "before_relaxation": {"source": "a calculated one from the Open Quantum Materials Database", "space_group": "P4/mmm", "cell": {"a": 3.509, "c": 10.923}, "sites": [["Y", "1a", 0, 0, 0], ["Y", "2g", 0, 0, 0.3028], ["Mg", "1d", 0.5, 0.5, 0.5], ["Ir", "2h", 0.5, 0.5, 0.1598]]}}, "values": {"formation_energy_eV_per_atom": -0.643, "energy_above_hull_meV_per_atom": 97, "cohesive_energy_eV_per_atom": 5.36, "band_gap_eV": 0.0, "states_at_fermi_level_per_eV_per_atom": 0.48, "unenhanced_sommerfeld_coefficient_mJ_per_K2_per_mol_of_atoms": 1.13, "density_g_per_cm3": 8.3, "volume_Å3_per_atom": 22.54, "magnetic_order": "none", "formation_energy_with_spin_orbit_eV_per_atom": -0.627, "band_gap_with_spin_orbit_eV": 0.0, "states_at_fermi_level_with_spin_orbit_per_eV_per_atom": 0.5, "dimensions_of_bonding": 3, "is_polar": false, "nearest_neighbours_Å": {"Y–Ir": 2.92, "Y–Mg": 3.35}, "neighbours": {"Y1": "8 Ir at 3.01 Å and 6 Y (2 at 3.31 and 4 at 3.48 Å)", "Y2": "4 Ir at 2.92 Å, 5 Y (1 at 3.31 and 4 at 3.48 Å) and 4 Mg at 3.35 Å", "Mg": "8 Y at 3.35 Å and 4 Mg at 3.48 Å", "Ir": "8 Y (4 at 2.92 and 4 at 3.01 Å) and 5 Ir (1 at 3.47 and 4 at 3.48 Å)"}, "shortest_distances_of_other_pairs_Å": {"Mg–Ir": 3.85}, "lowest_mixture_of_other_formulas": [{"formula": "YMgIr", "space_group": "Pnma", "share_of_atoms": 0.5, "formation_energy_eV_per_atom": -0.714, "structure_is_from": "OQMD"}, {"formula": "Y7Ir3", "space_group": "Pnma", "share_of_atoms": 0.278, "formation_energy_eV_per_atom": -0.713, "structure_is_by_analogy": true}, {"formula": "Y5Ir3", "space_group": "P4/ncc", "share_of_atoms": 0.222, "formation_energy_eV_per_atom": -0.832, "structure_is_from": "the Materials Project"}], "energy_above_that_mixture_meV_per_atom": 97}, "notes_on_the_results": {"notes": ["No lower state came from starting with parallel or opposed spins. The first, coarse run had moments, which died in the relaxation."]}, "run_times": {"relaxation_and_ground_state": ["The learned potential PET-MAD, first guess at the structure, which DFT may not use (6 atoms): 12 s on 4 vCPUs (Intel Xeon).", "Our DFT code, r²SCAN single point, 11 runs: from 7 s (6 atoms, 256 k-points, light settings) to 30 s (12 atoms, 128 k-points, spin-polarised, light settings) on 4 vCPUs (Intel Xeon), summing to 3.3 min.", "Our DFT code, r²SCAN relaxation, 3 runs (6 atoms): from 12 s (600 k-points, 5 steps) to 16 s (288 k-points, spin-polarised, 6 steps) on 16 vCPUs, summing to 42 s.", "Our DFT code, r²SCAN single point with band energies (6 atoms, 324 k-points, bands at 175 k-points): 18 s on 4 vCPUs (Intel Xeon).", "Our DFT code, r²SCAN single point with density of states (6 atoms, 144 k-points, 1,152-point k-mesh for the density of states): 18 s on 4 vCPUs (Intel Xeon).", "Our DFT code, r²SCAN+SOC single point with density of states (6 atoms, 144 k-points, 1,152-point k-mesh for the density of states): 12 s on 16 vCPUs (AMD EPYC).", "Together these used 31 vCPU-minutes."]}}